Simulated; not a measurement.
{"formula": "YCo", "space_group": "Cmcm", "property": "surface energy and work function", "of": {"face": "(0 0 1)", "termination": "YCo, with YCo at 1.95 Å beneath it as cut"}, "method": {"name": "r²SCAN on a slab", "program": "dft", "known_error": "In our r²SCAN tests on four faces of Fe and Ni, work functions were 0.25 to 1.0 eV too low, and Fe's mean surface energy matched measurement; other magnets' are untested."}, "notes": ["The slab was started in the crystal's magnetic order, and no other was tried at the face.", "The surface stress is rough: in our test on one face of a metal, it went from 0.8 to 1.9 N/m with the mesh and the thickness.", "The moments are sizes, for each element's outermost atoms, however deep those lie. Each is within a sphere whose radius is about 0.4 of its atom's shortest bond, so a change in that bond at the face changes the value by that alone.", "The cut breaks 18.6 Y–Co (2.98 to 2.99 Å), 14.0 Y–Y (3.57 to 3.62 Å) and 4.7 Co–Co (2.24 Å) bonds per nm², for the two new faces together.", "The slab is bare and stoichiometric. A learned potential (PET-OMat) chose its cut and starting positions, from which r²SCAN relaxed it. A reconstruction may have been missed, and no other thickness was tried.", "The remaining notes are on the crystal's structure and ground state.", "A real form can lie above another if it is made at high pressure or temperature. DFT can also misrank two forms, as r²SCAN puts rutile above anatase, and hcp Co above bcc.", "r²SCAN puts the magnetic metals Cr, Fe and Co too low in energy beside many of their compounds, so one that has been made can seem unstable, most of all where that element is among its competing phases.", "r²SCAN can give a metal moments that are too large, or that the real one lacks, and can choose the wrong order."], "caution": "The crystal's structure or ground state is in some doubt; see the notes after the results.", "structure": {"cell": {"a": 4.108, "b": 10.452, "c": 3.894}, "sites": [["Y", "4c", 0, 0.1431, 0.25], ["Co", "4c", 0, 0.447, 0.25]], "relaxed_in": "r²SCAN", "starting_structure": "a calculated one from the Materials Project", "slab": {"atoms": 24, "thickness_A": 11.7, "surface_cell": {"a": 5.64, "b": 8.04, "gamma": 71.4}}}, "values": {"surface_energy_J_per_m2": 1.43, "work_function_eV": 3.24, "tensile_surface_stress_averaged_over_directions_N_per_m": 1.1, "outer_atoms_move_out_from_slab_middle_A": {"Y": -0.04, "Co": -0.18}, "moment_within_spheres_of_topmost_atoms_μB": {"Co": 1.57}, "their_moment_within_spheres_in_the_crystal_μB": {"Co": 1.48}}, "ground_state": {"method": "r²SCAN", "program": "dft", "energy_above_hull_meV_per_atom": 17, "magnetic_order": "antiferromagnetic"}, "notes_on_the_results": {"notes": ["The remaining notes are on the crystal's structure and ground state.", "The crystal lies 17 meV per atom above another structure of this formula, one from the Materials Project in space group R-3m.", "In its magnetic order, a distortion strains the crystal by up to 0.6%, which is averaged out in the structure that is given."]}, "run_times": {"this_property": ["The learned potential PET-OMat, first guess at the structure, which DFT may not use (8 atoms): 11 s on 4 vCPUs (AMD EPYC).", "The learned potential PET-OMat, screening and relaxations of candidate slabs, 3 runs (at most 96 atoms): from 25 s (1 face) to 2.0 min (13 faces) on 16 vCPUs, summing to 3.0 min.", "r²SCAN relaxation in a fixed cell, 3 runs (spin-polarised, cell with vacuum): from 42 s (24 atoms, 50 k-points, 4 steps) to 73 s (16 atoms, 70 k-points, 5 steps) on 16 vCPUs (AMD EPYC), summing to 2.9 min.", "r²SCAN single point, 6 runs (spin-polarised): from 35 s (8 atoms, 1,274 k-points) to 98 s (24 atoms, 98 k-points, cell with vacuum) on 16 vCPUs (AMD EPYC), summing to 6.5 min.", "Together these used 3.3 vCPU-hours.", "These runs were for 3 cuts of its faces together."]}}